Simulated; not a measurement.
{"formula": "SrAg5Sn2", "space_group": "Immm", "property": "optical response and colour of a metal", "method": {"name": "r²SCAN", "program": "dft", "known_error": "In our tests on 21 metals, its reflectance near 633 nm missed the measured one by 4 percentage points in the median, but by 19 to 28 in copper, TiN and AuAl₂, and in an earlier test by 38 in VN."}, "notes": ["The spectrum is that of independent particles, without local fields or spin–orbit coupling. The free electrons' damping isn't calculated, but taken as 0.1 eV. The transitions between bands are smeared by 0.1 eV, and their lifetimes, which would smooth peaks and dips, are left out.", "A reflectance is a flat surface's at normal incidence, and the colour is that of its mirror reflection in daylight. They and ε are means over polarisations. The film is free-standing and has that mean ε, and the sunlight is AM1.5G. The sphere is far smaller than the wavelength, and a value for a range is a mean over photon energy. The dip is the lowest clear local minimum from 390 to 750 nm, and its place is only rough.", "r²SCAN puts the filled d bands of Ag too high, so any transitions from them begin too low, in a true metal by some tenths of an eV.", "The lowest plasmon is taken as the first energy at which ε₁ rises through zero with an ε₂ under 2, or under 5 if that zero is sharp. The strongest peak of energy loss can lie far higher."], "structure": {"cell": {"a": 4.45, "b": 7.722, "c": 10.69}, "sites": [["Sr", "2a", 0, 0, 0], ["Ag", "2d", 0.5, 0, 0.5], ["Ag", "8l", 0, 0.1802, 0.366], ["Sn", "4j", 0.5, 0, 0.2439]], "relaxed_in": "r²SCAN", "starting_structure": "a calculated one from the Alexandria database"}, "values": {"unscreened_plasma_energy_of_free_electrons_eV": 4.98, "least_unscreened_plasma_energy_over_polarisations_eV": 4.71, "polarisation_of_plasmon_and_onset": "none, as they are those of the mean ε", "lowest_plasmon_eV": 7.95, "interband_onset_eV": null, "reflectance_percent": {"450 nm": 46, "550 nm": 62, "633 nm": 65, "650 nm": 65}, "permittivity_at_633_nm": {"ε1": -7.2, "ε2": 14}, "dip_in_reflectance": {"wavelength_nm": 400, "reflectance_percent": 43}, "interband_ε2": {"0.5 eV": 62, "0.75 eV": 30, "1 eV": 22, "1.25 eV": 24, "1.5 eV": 20, "2 eV": 14, "3 eV": 7.8, "5 eV": 5.3}, "plasmonic_quality_−ε1/ε2_at_633_nm": 0.52, "colour_CIELAB": {"L*": 83, "a*": -2, "b*": 14, "C*": 14}, "sunlight_absorbed_by_an_opaque_piece_percent": 36, "daylight_through_a_10_nm_film_percent": 35, "width_of_hyperbolic_range_eV": 0.0, "absorption_of_a_small_sphere_in_water_um2_per_um3": {"400 to 700 nm": 27, "700 to 1350 nm": 5.6}, "mean_interband_ε2_from_800_to_2500_nm": 28}, "ground_state": {"method": "r²SCAN", "program": "dft", "energy_above_hull_meV_per_atom": 86, "magnetic_order": "none"}, "notes_on_the_results": {"notes": ["The free electrons' plasma energy is 4.98 eV (5.1 along a, 5.1 along b and 4.7 along c). With the transitions between bands, the lowest plasmon lies at 7.95 eV, where the mean ε₁ rises through zero and ε₂, with the free electrons' part, is 1.9. By axis, the lowest plasmons are: 7.95 eV (a zero at 2.92 eV is too damped) along a, none under 8 eV (a zero at 7.53 eV is too damped) along b and none under 8 eV (a zero at 1.39 eV is too damped) along c.", "The mean ε₂ of the transitions between bands is already over 1 at 0.3 eV, the lowest energy that is looked at, so no onset is given. A clear window, in which it stays under 1 just above the plasmon, is looked for only where the plasmon lies under 5 eV.", "At 633 nm, by axis, ε is −8.5 + 9.4i along a, −13 + 11i along b and −0.17 + 22i along c. Depending on the polarisation, it reflects 65% along a, 73% along b and 55% along c, a contrast of 18 points.", "The absorption of a small sphere of it in water has no strong, clear peak between 0.5 and 5 eV, but rises to 94 μm² per μm³ by 5 eV. The sphere's plasmon needs ε₁ near −3.5 and a small ε₂.", "From 2.93 eV to 3.49 eV, ε₁ is negative for one polarisation and positive for another, and that is the widest of several such stretches. But to count as hyperbolic it has to be larger in size than ε₂ in both, and no such range is 0.05 eV wide. Within that stretch it comes nearest at 3.20 eV, where ε is 1.3 + 7.8i along a, −2.7 + 8.1i along b and −2.8 + 9.0i along c."]}, "run_times": {"this_property": ["r²SCAN single point with independent-particle optics (8 atoms, 320 k-points, 80-point k-mesh for the optics, 125 bands, k·p interpolation between the k-points): 77 s on 4 vCPUs (AMD EPYC)."]}}